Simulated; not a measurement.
{"formula": "Sc2Cr4Ni3C3", "space_group": "C2/c", "property": "orbital make-up of the electronic states", "method": {"name": "r²SCAN, with Löwdin's projections of the states", "program": "our DFT code", "known_error": "In our tests on 61 crystals, our DFT code and VASP agreed within 0.05 eV on a centre and 1 point on a share nine times in ten, but another choice of orbitals often changes a share by 10 to 60% of itself, and typically moves a centre by 0.1 eV, or by 0.3 for an early metal's d and 0.7 for a metal's p."}, "notes": ["Our DFT code projects the states on free atoms' orbitals, made orthogonal by Löwdin's method, and our own script averages over energy, so counts and shares are approximate.", "A shell's centre is the mean energy of the middle 80% of its filled states, over all its element's atoms, and its marks are the means around their 10% and 90% points. Its count includes its share of the bonds, so a formally empty shell has one too.", "Energies are from the Fermi level, and states are counted down to −12 eV, or −17 for Sc 3d, Cr 3d and C 2p. A shell may have gaps between its marks, so its centre is a mean and needn't be a level. Weight in a distant band can pull a mark far out, and the centre too.", "Densities of states are of both spins, and are converged to about 5%, except beside narrow peaks and in dips. Those at the Fermi level are averaged over about 0.1 eV, so beside a steep edge they take in its tail.", "The rest of the states lies in shells that aren't named, such as most elements' outer s, or in no orbital, as between the atoms. Most metals' empty p shells aren't projected on, so their neighbours' counts and shares take in part of that weight.", "The d shell of Sc is wide enough to take in part of the neighbours' states, so its weight in the filled states and at the Fermi level can be too high.", "The remaining notes are on the crystal's structure and ground state.", "r²SCAN puts the magnetic metals Cr, Fe and Co too low in energy beside many of their compounds, so one that has been made can seem unstable, most of all where that element is among its competing phases.", "r²SCAN can give a metal moments that are too large, or that the real one lacks, and can choose the wrong order."], "structure": {"cell": {"a": 8.754, "b": 5.068, "c": 12.722, "beta": 103.89}, "sites": [["Sc", "8f", 0.0375, 0.0812, 0.8759], ["Cr", "8f", 0.111, 0.4058, 0.081], ["Cr", "8f", 0.228, 0.4208, 0.419], ["Ni", "4e", 0, 0.4182, 0.25], ["Ni", "8f", 0.2494, 0.1654, 0.2502], ["C", "4c", 0.25, 0.25, 0], ["C", "8f", 0.0869, 0.261, 0.4997]], "relaxed_in": "r²SCAN", "starting_structure": "a calculated one from the Open Quantum Materials Database"}, "values": {"filled_shells": {"Sc 3d": {"electrons_per_atom": 1.9, "centre_eV": -2.7, "lower_mark_eV": -7.1, "upper_mark_eV": -0.5}, "Cr 3d": {"electrons_per_atom": 5.1, "centre_eV": -2.57, "lower_mark_eV": -6.1, "upper_mark_eV": -0.4}, "Ni 3d": {"electrons_per_atom": 8.8, "centre_eV": -2.1, "lower_mark_eV": -3.3, "upper_mark_eV": -0.8}, "C 2p": {"electrons_per_atom": 3.2, "centre_eV": -4.37, "lower_mark_eV": -5.9, "upper_mark_eV": -2.5}}, "states_at_the_fermi_level_per_eV_per_atom": 0.63, "mean_states_per_eV_per_atom_in_ranges_from_the_fermi_level": {"−1.5 to 0 eV": 0.94, "−0.3 to 0 eV": 0.75, "0 to 0.3 eV": 0.56, "0 to 1.5 eV": 0.71}, "shares_at_the_fermi_level_percent": {"Cr 3d": 49, "Ni 3d": 27, "Sc 3d": 9, "C 2p": 4, "the rest": 12}, "states_at_the_fermi_level_per_eV_per_atom_of_its_element": {"Sc 3d": 0.33, "Cr 3d": 0.92, "Ni 3d": 0.68, "C 2p": 0.093}}, "ground_state": {"method": "r²SCAN", "program": "our DFT code", "energy_above_hull_meV_per_atom": 16, "magnetic_order": "ferromagnetic"}, "notes_on_the_results": {"notes": ["Within 1.5 eV of the Fermi level the density of states, per eV and atom and averaged over about 0.1 eV, is highest (1.35) at the lower end of that range. Within 1.5 eV of the Fermi level it is lowest (0.55) at +0.35 eV."]}, "run_times": {"this_property": ["Our DFT code, r²SCAN single point with density of states (24 atoms, 8×8×8 k-mesh, 15×15×15 k-mesh for the density of states, spin-polarised): 19 min on 16 vCPUs (Intel Xeon)."]}}